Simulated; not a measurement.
{"formula": "Sc3AsTe3", "space_group": "P6_3/m", "property": "surface energy and work function", "of": {"face": "(3 0 -3 1)", "termination": "half a plane of Te, with half a plane of Te at 0.93 Å and ScAs at 1.08 Å beneath it as cut"}, "method": {"name": "r²SCAN+rVV10 on a slab", "program": "dft", "known_error": "In our r²SCAN tests, work functions were 0.2 eV too low on average and up to 0.7 (37 faces of 16 crystals), and five elements' mean surface energies within 21% of measurement; compounds' are untested."}, "notes": ["The surface stress is rough: in our test on one face of a metal, it went from 0.8 to 1.9 N/m with the mesh and the thickness.", "The cut isn't flat, but goes round some atoms.", "The cut breaks 5.9 Sc–Te (2.87 to 2.94 Å), 3.5 Sc–As (2.80 Å) and 2.4 Sc–Sc (3.46 Å) bonds per nm², for the two new faces together.", "The slab is bare and stoichiometric. A learned potential (PET-OMat) chose its cut and starting positions, from which r²SCAN+rVV10 relaxed it. A reconstruction may have been missed, and no other thickness was tried.", "The values leave out spin–orbit coupling."], "caution": "Some of these results are doubtful; see the notes after them.", "values": {"surface_energy_J_per_m2": 0.66, "work_function_eV": null, "tensile_surface_stress_averaged_over_directions_N_per_m": 0.4, "outer_atoms_move_out_from_slab_middle_A": {"Te": 0.02}}, "structure": {"cell": {"a": 11.156, "c": 3.929}, "sites": [["Sc", "6h", 0.4946, 0.1482, 0.25], ["As", "2c", "1/3", "2/3", 0.25], ["Te", "6h", 0.3532, 0.311, 0.25]], "relaxed_in": "r²SCAN+rVV10", "starting_structure": "a calculated one from the Open Quantum Materials Database", "slab": {"atoms": 70, "thickness_A": 12.5, "surface_cell": {"a": 11.16, "b": 16.23, "gamma": 69.9}}}, "ground_state": {"method": "r²SCAN+rVV10", "program": "dft", "energy_above_hull_meV_per_atom": 80, "magnetic_order": "none"}, "notes_on_the_results": {"notes": ["The crystal has next to no gap, but the slab has one of 0.47 eV, and its Fermi level is taken at the middle of that. So its levels are unreliable, and aren't given as values.", "The remaining notes are on the crystal's structure and ground state.", "The ground state's bands, in r²SCAN+rVV10, touch or overlap only slightly, and that functional can close a real gap."]}, "run_times": {"this_property": ["The learned potential PET-OMat, first guess at the structure, which DFT may not use (14 atoms): 13 s on 4 vCPUs (AMD EPYC).", "The learned potential PET-OMat, screening and relaxations of candidate slabs, 3 runs (at most 112 atoms): from 65 s (1 face) to 7.2 min (12 faces) on 16 vCPUs, summing to 9.6 min.", "r²SCAN+rVV10 relaxation in a fixed cell, 3 runs (cell with vacuum, 5 steps): from 67 s (28 atoms, 40 k-points) to 8.1 min (70 atoms, 12 k-points) on 16 vCPUs (Intel Xeon), summing to 11 min.", "r²SCAN+rVV10 single point, 6 runs: from 41 s (14 atoms, 504 k-points) to 4.4 min (70 atoms, 20 k-points, cell with vacuum) on 16 vCPUs (Intel Xeon), summing to 10 min.", "r²SCAN+rVV10 single point with band energies (70 atoms, 20 k-points, bands at 14 k-points, cell with vacuum): 5.9 min on 16 vCPUs (Intel Xeon).", "Together these used 9.8 vCPU-hours.", "These runs were for 3 cuts of its faces together."]}}